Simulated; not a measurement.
{"material": "amorphous SiO₂/largely crystalline HfO₂ with an oxide layer of 75% Y and 25% La", "family": "dipole layers between amorphous silica and largely crystalline hafnia", "design": {"dopant": "Y", "codopant": "La", "share": 25}, "added_cations_1e14_per_cm2": {"La": 1.81, "Y": 5.44}, "method": "Learned potentials made this structure. NEP89 quenched the two films, and PET-MAD relaxed them, and then, with every mass set to 25 u, melted the middle of the stack at 5000 K, held it at 3200 K for 4.5 ps, cooled it to 1400 K in 9 ps and then to 100 K, and relaxed it. r²SCAN at 500 eV (PAW, Γ point, dipole correction) then relaxed it for up to 12 steps, towards 0.12 eV/Å. Atoms tagged 0 stayed where the potentials put them, and those tagged 2 moved as one body. The undoped stacks' and crystalline oxides' values were calculated beforehand in the DFT code, with the same PAW files. A threshold shift is the vacuum step of a blank, which is the same stack with a layer of HfO₂, less this stack's.", "check_against_measurements": "This method missed its check: for six elements, differences between mean shifts were 0.32 V off, where 0.25 was allowed and predicting no change gives 0.44. That supports a large change's direction, and not its size. The other quantities are unchecked. Measured with Y alone, in other stacks: −0.14 V for 0.1 nm of its oxide, and −0.22 V for 0.7 nm (Zheng et al., IEEE Transactions on Electron Devices, 2022).", "limits": "There is no silicon channel, gate metal or fixed charge, and the layer was put at the interface by hand. The potentials have no explicit long-range electrostatics. PET-MAD's energies favour large dipoles more than r²SCAN's do, so it probably exaggerates differences between layers. The slab's free faces can set its gap. The melt's height is fixed by an assumed volume for each oxide, which the added thickness mostly repeats.", "note": "This is one small glass. Its step scatters from glass to glass by 0.6 to 1.2 V, depending on the layer, so only the mean of many is a prediction. A state's shares are as the DFT code divides it among the atoms, and another division would give other shares.", "zero_of_the_shifts": "The blank only adds HfO₂ to HfO₂, which should shift nothing, yet its vacuum step lies 0.26 ± 0.05 V from that of the stack with no layer, for an unknown cause. So the zero of these shifts is unsure by about that much, and those from the blank were mostly more negative than the measured ones.", "threshold_shift_of_all_cells_V": {"mean": -0.357, "standard_error": 0.072, "cells": 128, "mean_from_the_stack_with_no_layer": -0.092}, "r2SCAN": {"vacuum_step_hafnia_less_silica_eV": -1.746, "slab_gap_eV": 4.008, "highest_filled_state_shares": {"O": 0.95, "Si": 0.04, "Hf": 0.0, "Y": 0.0, "La": 0.0}, "lowest_empty_state_shares": {"O": 0.4, "Si": 0.0, "Hf": 0.6, "Y": 0.0, "La": 0.0}, "threshold_shift_V": 0.45, "largest_force_left_eV_per_angstrom": 0.105, "dopants": {"La": {"effective_coordination_number": 4.59, "oxygen_bond_angstrom": 2.357, "share_of_its_oxygens_on_Si": 0.33, "share_of_its_oxygens_on_Hf": 0.33}, "Y": {"effective_coordination_number": 5.49, "oxygen_bond_angstrom": 2.291, "share_of_its_oxygens_on_Si": 0.33, "share_of_its_oxygens_on_Hf": 0.7}}, "Si_O_Si_bridges": 41, "oxygens_on_one_Si": 14, "O_O_bonds": 0}, "structure_from_the_learned_potentials": {"cell_angstrom": [10.5, 10.5, 29.0], "elements": "O O Si O O O O Si O O O Si O O O Si O Si Si O O O O O O O Si O Si Si O O O Si O O Si O Si O Si O O O O Si O O Si O Si O O O O Si O O Si O O Si Si O O Si Si O Si Si O O O O Hf O O O O O O O O O Hf Hf O Hf Hf O O Hf O Hf O O O Hf O Hf Hf O O O O O O Hf Hf O O O Hf Hf O O Hf O Hf O O Hf O O O Hf O O O O Hf Hf O Hf O O O Hf O O O O Hf Hf O O O O Y La Y O O O Y O O Y Y La Y O O O", "tags": "10001001100001100100101100100110101011111001100111110011100001001111001122121112221222121112211211212121222122111212121122221221111222112111212111111111111111111111", "positions_angstrom": [[6.472, 9.257, 9.691], [10.329, 9.98, 5.298], [3.38, 1.358, 6.001], [6.757, 5.049, 8.195], [0.747, 9.218, 9.792], [6.169, 8.656, 5.498], [4.841, 9.188, 7.68], [3.962, 7.26, 10.396], [5.796, 5.082, 13.097], [3.032, 5.545, 5.073], [8.821, 7.913, 5.374], [7.364, 7.682, 6.041], [7.902, 3.769, 6.226], [8.589, 7.861, 10.133], [2.837, 2.167, 10.243], [0.332, 0.782, 6.116], [10.494, 8.426, 7.406], [3.991, 2.13, 9.071], [10.331, 9.633, 8.495], [9.469, 2.91, 8.222], [9.034, 4.476, 10.544], [4.723, 3.605, 8.822], [0.269, 10.121, 14.389], [4.928, 0.838, 9.523], [10.488, 4.592, 6.518], [1.016, 7.548, 5.107], [10.031, 3.693, 9.558], [3.54, 8.05, 5.735], [9.413, 3.357, 6.661], [4.788, 6.315, 13.225], [0.176, 7.375, 11.615], [0.295, 0.471, 7.72], [0.238, 2.497, 10.401], [10.304, 8.426, 5.776], [4.673, 6.202, 9.412], [1.853, 0.997, 5.68], [1.422, 8.287, 10.972], [3.308, 5.904, 13.722], [8.969, 3.073, 13.942], [6.306, 7.766, 16.645], [1.557, 2.282, 11.287], [9.912, 2.078, 5.794], [6.963, 6.157, 5.738], [6.376, 4.606, 10.706], [0.76, 4.666, 8.99], [3.625, 4.202, 5.839], [1.872, 6.428, 7.238], [1.163, 0.934, 12.218], [7.787, 8.666, 8.997], [3.99, 8.85, 10.02], [5.636, 4.855, 9.34], [1.803, 3.441, 12.399], [3.558, 1.579, 7.608], [3.666, 2.724, 5.149], [9.579, 1.655, 13.381], [5.033, 9.756, 9.176], [2.353, 6.996, 10.486], [4.324, 0.111, 5.534], [2.386, 6.914, 5.754], [5.187, 4.408, 6.206], [7.48, 7.823, 7.641], [10.328, 0.218, 12.973], [4.714, 9.126, 6.079], [2.556, 3.998, 7.062], [4.713, 1.103, 14.047], [9.144, 7.995, 11.659], [6.334, 6.628, 15.492], [4.608, 9.967, 18.059], [6.7, 4.818, 6.583], [1.29, 4.928, 7.474], [8.241, 6.914, 12.429], [8.765, 9.925, 8.73], [6.363, 5.697, 23.863], [1.113, 8.451, 22.102], [6.424, 3.462, 18.039], [1.104, 5.723, 21.911], [2.631, 7.699, 16.66], [0.67, 7.21, 14.535], [9.409, 3.196, 15.51], [4.616, 8.453, 22.091], [4.615, 0.478, 21.906], [6.363, 0.447, 23.858], [4.578, 4.519, 18.165], [2.86, 5.698, 23.857], [9.865, 9.571, 22.4], [8.111, 1.734, 23.495], [1.123, 4.693, 14.992], [8.111, 6.983, 23.493], [1.262, 0.434, 19.713], [2.734, 10.074, 15.473], [5.635, 2.394, 16.587], [4.613, 1.736, 23.489], [4.611, 3.201, 22.1], [4.641, 0.641, 19.819], [6.378, 4.792, 20.154], [9.862, 8.136, 23.927], [4.656, 7.21, 11.86], [10.139, 2.841, 17.512], [6.36, 8.138, 23.914], [4.414, 5.618, 19.757], [4.612, 6.988, 23.484], [0.564, 4.639, 17.813], [6.36, 2.888, 23.924], [2.937, 1.415, 18.955], [1.108, 3.199, 22.1], [9.86, 5.694, 23.863], [8.118, 8.448, 22.102], [9.623, 8.54, 18.663], [9.858, 4.318, 22.393], [9.859, 2.886, 23.92], [9.943, 9.834, 20.238], [9.781, 4.388, 20.294], [8.256, 5.674, 19.715], [2.859, 4.319, 22.393], [10.156, 6.822, 19.569], [2.866, 8.137, 23.914], [1.072, 8.751, 15.679], [9.866, 0.445, 23.872], [1.029, 5.323, 19.709], [7.954, 4.934, 17.913], [2.86, 2.887, 23.92], [2.866, 9.57, 22.389], [8.118, 0.472, 21.915], [4.614, 5.723, 21.907], [2.515, 6.664, 19.21], [1.111, 1.734, 23.492], [2.867, 0.446, 23.856], [5.422, 5.292, 15.768], [6.017, 2.026, 19.472], [6.279, 9.881, 20.194], [7.748, 4.964, 12.109], [6.362, 4.319, 22.394], [8.109, 3.194, 22.1], [1.109, 6.985, 23.491], [10.421, 1.79, 19.229], [1.182, 9.468, 18.255], [8.11, 5.722, 21.911], [3.079, 8.432, 18.462], [2.804, 4.428, 20.321], [2.951, 9.666, 20.267], [1.108, 0.476, 21.911], [8.124, 9.857, 18.127], [6.369, 9.57, 22.389], [6.395, 8.743, 18.343], [9.413, 9.584, 12.157], [5.453, 7.422, 14.263], [2.184, 8.997, 12.166], [4.877, 7.491, 19.075], [9.77, 5.858, 15.824], [3.085, 5.326, 16.25], [3.509, 1.278, 16.653], [10.064, 7.891, 16.815], [7.798, 7.562, 19.208], [9.589, 4.426, 13.229], [1.207, 5.634, 12.999], [8.212, 2.361, 17.997], [1.129, 1.87, 16.632], [5.42, 3.143, 14.519], [8.166, 0.953, 19.652], [3.962, 9.675, 13.55], [1.362, 2.604, 14.557], [7.445, 3.216, 13.463], [7.823, 6.188, 15.102], [3.298, 3.097, 15.368]]}, "structure_after_r2SCAN": {"cell_angstrom": [10.5, 10.5, 29.0], "elements": "O O Si O O O O Si O O O Si O O O Si O Si Si O O O O O O O Si O Si Si O O O Si O O Si O Si O Si O O O O Si O O Si O Si O O O O Si O O Si O O Si Si O O Si Si O Si Si O O O O Hf O O O O O O O O O Hf Hf O Hf Hf O O Hf O Hf O O O Hf O Hf Hf O O O O O O Hf Hf O O O Hf Hf O O Hf O Hf O O Hf O O O Hf O O O O Hf Hf O Hf O O O Hf O O O O Hf Hf O O O O Y La Y O O O Y O O Y Y La Y O O O", "tags": "10001001100001100100101100100110101011111001100111110011100001001111001122121112221222121112211211212121222122111212121122221221111222112111212111111111111111111111", "positions_angstrom": [[6.504, 9.231, 9.699], [10.329, 9.98, 5.298], [3.38, 1.358, 6.001], [6.757, 5.049, 8.195], [0.751, 9.184, 9.77], [6.169, 8.656, 5.498], [4.841, 9.188, 7.68], [3.96, 7.223, 10.292], [5.606, 4.696, 12.934], [3.032, 5.545, 5.073], [8.821, 7.913, 5.374], [7.364, 7.682, 6.041], [7.902, 3.769, 6.226], [8.564, 7.684, 10.038], [2.867, 2.037, 10.189], [0.332, 0.782, 6.116], [10.494, 8.426, 7.406], [4.039, 2.105, 9.05], [10.331, 9.633, 8.495], [9.469, 2.91, 8.222], [9.086, 4.378, 10.608], [4.723, 3.605, 8.822], [0.253, 9.866, 14.264], [5.017, 0.837, 9.469], [10.488, 4.592, 6.518], [1.016, 7.548, 5.107], [10.053, 3.641, 9.564], [3.54, 8.05, 5.735], [9.413, 3.357, 6.661], [4.662, 5.977, 13.07], [0.168, 7.122, 11.405], [0.295, 0.471, 7.72], [0.263, 2.378, 10.312], [10.304, 8.426, 5.776], [4.71, 6.221, 9.292], [1.853, 0.997, 5.68], [1.377, 8.121, 10.856], [3.185, 5.619, 13.567], [8.921, 2.736, 13.784], [6.534, 7.16, 16.414], [1.568, 2.084, 11.187], [9.912, 2.078, 5.794], [6.963, 6.157, 5.738], [6.426, 4.67, 10.666], [0.77, 4.637, 8.995], [3.625, 4.202, 5.839], [1.872, 6.428, 7.238], [1.169, 0.721, 12.099], [7.803, 8.624, 8.998], [4.066, 8.848, 10.088], [5.644, 4.861, 9.32], [1.813, 3.206, 12.32], [3.558, 1.579, 7.608], [3.666, 2.724, 5.149], [9.542, 1.354, 13.185], [5.077, 9.746, 9.177], [2.363, 6.962, 10.229], [4.324, 0.111, 5.534], [2.386, 6.914, 5.754], [5.187, 4.408, 6.206], [7.48, 7.823, 7.641], [10.348, -0.054, 12.829], [4.714, 9.126, 6.079], [2.556, 3.998, 7.062], [4.664, 0.814, 13.499], [9.156, 7.761, 11.541], [6.329, 6.074, 15.24], [4.576, 9.391, 17.802], [6.7, 4.818, 6.583], [1.29, 4.928, 7.474], [8.247, 6.752, 12.371], [8.777, 9.895, 8.788], [6.318, 5.098, 23.586], [1.068, 7.852, 21.826], [6.38, 2.892, 17.73], [1.059, 5.124, 21.634], [2.598, 7.288, 16.345], [0.548, 6.881, 14.285], [9.377, 2.801, 15.347], [4.572, 7.854, 21.814], [4.57, -0.121, 21.629], [6.318, -0.152, 23.582], [4.497, 3.87, 17.932], [2.815, 5.1, 23.58], [9.82, 8.972, 22.123], [8.066, 1.135, 23.219], [1.093, 4.345, 14.836], [8.067, 6.384, 23.216], [1.196, -0.122, 19.452], [2.734, 9.72, 15.255], [5.585, 1.853, 16.276], [4.568, 1.137, 23.212], [4.566, 2.603, 21.823], [4.61, 0.049, 19.558], [6.345, 4.216, 19.865], [9.818, 7.537, 23.651], [4.562, 6.989, 11.782], [10.064, 2.374, 17.325], [6.316, 7.539, 23.638], [4.375, 5.024, 19.469], [4.567, 6.389, 23.207], [0.546, 4.141, 17.579], [6.315, 2.289, 23.647], [2.89, 0.861, 18.768], [1.064, 2.6, 21.823], [9.815, 5.095, 23.586], [8.074, 7.849, 21.826], [9.562, 7.979, 18.41], [9.813, 3.719, 22.116], [9.814, 2.287, 23.644], [9.905, 9.256, 19.978], [9.748, 3.805, 20.002], [8.22, 5.101, 19.442], [2.814, 3.72, 22.116], [10.114, 6.277, 19.34], [2.821, 7.539, 23.637], [1.027, 8.366, 15.46], [9.821, -0.153, 23.595], [0.994, 4.802, 19.445], [7.96, 4.374, 17.626], [2.815, 2.288, 23.643], [2.821, 8.972, 22.112], [8.073, -0.127, 21.638], [4.569, 5.124, 21.63], [2.5, 6.055, 18.796], [1.066, 1.136, 23.215], [2.822, -0.152, 23.58], [5.411, 4.788, 15.63], [5.956, 1.437, 19.163], [6.239, 9.287, 19.94], [7.707, 4.808, 12.174], [6.318, 3.72, 22.117], [8.064, 2.596, 21.823], [1.064, 6.386, 23.215], [10.342, 1.214, 18.983], [1.141, 8.958, 17.96], [8.065, 5.123, 21.634], [3.042, 7.897, 18.18], [2.755, 3.881, 20.061], [2.891, 9.066, 19.99], [1.063, -0.123, 21.634], [8.078, 9.296, 17.872], [6.324, 8.972, 22.112], [6.367, 8.161, 18.084], [9.432, 9.337, 12.024], [5.41, 6.978, 14.148], [2.075, 8.743, 12.134], [4.839, 6.887, 18.734], [9.708, 5.394, 15.538], [3.016, 4.884, 16.076], [3.41, 0.881, 16.5], [10.026, 7.395, 16.565], [7.76, 6.994, 18.98], [9.572, 4.134, 13.189], [1.13, 5.328, 12.815], [8.143, 1.794, 17.73], [1.088, 1.464, 16.451], [5.32, 2.713, 14.226], [8.117, 0.382, 19.381], [4.003, 9.331, 13.32], [1.314, 2.228, 14.371], [7.407, 2.901, 13.301], [7.731, 5.552, 14.618], [3.243, 2.661, 15.172]]}, "run_times": ["melt and quench of 2 cells with the learned potential PET-MAD, 64 runs (164 atoms): 2,254 to 5,238 s each on 4 vCPUs (AMD EPYC, Intel Xeon).", "r²SCAN relaxation, 128 runs (164 atoms): 128 to 759 s each on 16 vCPUs (AMD EPYC, Intel Xeon).", "HSE06 single point, 4 runs (164 atoms): 476 to 512 s each on 16 vCPUs (AMD EPYC)."]}